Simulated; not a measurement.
{"formula": "BS", "space_group": "R-3m", "property": "orbital make-up of the electronic states", "method": {"name": "r²SCAN+rVV10, with Löwdin's projections of the states", "program": "our DFT code", "known_error": "In our tests on 61 crystals, our DFT code and VASP agreed within 0.05 eV on a centre and 1 point on a share nine times in ten, but another choice of orbitals often changes a share by 10 to 60% of itself, and typically moves a centre by 0.1 eV, or by 0.3 for an early metal's d and 0.7 for a metal's p."}, "notes": ["Our DFT code projects the states on free atoms' orbitals, made orthogonal by Löwdin's method, and our own script averages over energy, so counts and shares are approximate.", "A shell's centre is the mean energy of the middle 80% of its filled states, over all its element's atoms, and its marks are the means around their 10% and 90% points. Its count includes its share of the bonds, so a formally empty shell has one too.", "Energies are from the valence-band top, and states are counted down to −17 eV. A shell may have gaps between its marks, so its centre is a mean and needn't be a level. Weight in a distant band can pull a mark far out, and the centre too.", "The shares of the highest filled and the lowest empty state are means over any states that are degenerate with them. Those within 0.3 eV can differ, since a flatter band nearby can outweigh that state.", "The remaining notes are on the crystal's structure and ground state.", "The gap in r²SCAN+rVV10 is typically 20 to 30% too narrow, by our tests."], "caution": "Some of these results are doubtful; see the notes after them.", "values": {"filled_shells": {"B 2p": {"electrons_per_atom": 2.3, "centre_eV": null, "lower_mark_eV": null, "upper_mark_eV": -2.2}, "S 3p": {"electrons_per_atom": 4.1, "centre_eV": -4.98, "lower_mark_eV": -9.3, "upper_mark_eV": -2.2}}, "shares_within_0.3_eV_of_the_valence_band_top_percent": {"S 3p": 60, "B 2p": 34, "the rest": 6}, "shares_within_0.3_eV_of_the_conduction_band_bottom_percent": {"B 2p": 38, "S 3p": 17, "the rest": 45}, "shares_of_the_highest_filled_state_percent": {"S 3p": 62, "B 2p": 33, "the rest": 5}, "shares_of_the_lowest_empty_state_percent": {"B 2p": 42, "S 3p": 21, "the rest": 37}}, "structure": {"cell": {"a": 3.05, "c": 20.446}, "sites": [["B", "6c", 0, 0, 0.0415], ["S", "6c", 0, 0, 0.251]], "relaxed_in": "r²SCAN+rVV10", "starting_structure": "a calculated one from the Open Quantum Materials Database"}, "ground_state": {"method": "r²SCAN+rVV10", "program": "our DFT code", "energy_above_hull_meV_per_atom": 0, "magnetic_order": "none"}, "notes_on_the_results": {"notes": ["Part of B 2p lies far down, among the s bands, which pull its lower mark down to −15.1 eV, and can pull its centre too, which comes out at −6.46 eV, so neither is given as a value.", "The rest of the states lies in shells that aren't named, such as most elements' outer s, or in no orbital, as between the atoms. At the conduction-band bottom it is so large that the named shells are a poor description.", "The remaining notes are on the crystal's structure and ground state.", "The crystal's relaxation began in space group C2/m with 4 atoms in the primitive cell, and ended within 0.03 Å of the higher symmetry of space group R-3m."]}, "run_times": {"this_property": ["Our DFT code, r²SCAN+rVV10 single point with density of states (4 atoms, 10×10×10 k-mesh, 21×21×21 k-mesh for the density of states): 6 s on 16 vCPUs (AMD EPYC)."]}}